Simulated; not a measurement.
{"material": "amorphous Si₅₈Sr₄₂ oxide", "family": "silicate, aluminate and oxynitride glasses", "design": {"Al": 0, "Mg": 0, "Sr": 42, "La": 0, "Y": 0, "Sc": 0, "Ta": 0, "Ti": 0, "nitrogen": 0}, "nominal_atomic_percent": {"Si": 22.48, "Sr": 16.28, "O": 61.24}, "method": "A learned potential (a NEP fitted to r²SCAN) cooled 16 melts of about 400 atoms from 3780 K at 7 K/ps in LAMMPS. Anions were kept from pairing in the melts, and any percentage of N in the name is of the anions. The densities and neighbours are the potential's, at 300 K, over the 16 that stayed amorphous. The mean coordination counts the anions around a cation, which lie within 2.1 Å of Si and 3.3 Å of Sr. The neighbours are counted in the same way. The rest are means over small cells, which the potential quenched faster. r²SCAN in the DFT code relaxed the atoms without spin, in a cell whose volume the potential had set, and HSE06 was run on the result. A gap lies between a cell's highest filled and lowest empty levels at Γ, so tail and defect states count. The formation energy is from the elements' crystals and O₂ and N₂ molecules, with no correction. The quench is many orders of magnitude faster than any real melt's, and the glass has no hydrogen or pores, so a deposited film may be denser or lighter. This composition may crystallise or unmix when it is really melted.", "check_against_measurements": {"summary": "This method's density was compared with 56 measurements on bulk silicate, aluminate and oxynitride glasses, of which 23 were new after the potential's last refit. It was 4% low on average and 11% low at worst, in the only glass with Ta, and a change between two glasses was off by 3.7% (root mean square). Only one glass had Ti, and every one with nitrogen also had Mg, Sr, Sc, Y or La. The number density is the same quantity over the known mean mass, so it has the same errors. No deposited film was compared, and nor was any gap, formation energy or coordination number.", "properties": {"density": {"bar": "met", "least_change_taken_as_resolved": "8%"}, "number density": {"bar": "met", "least_change_taken_as_resolved": "8%"}}}, "density_g_per_cm3": {"mean": 3.321, "standard_error": 0.008}, "atoms_per_nm3": {"mean": 65.863, "standard_error": 0.157}, "mean_coordination": {"mean": 5.207, "standard_error": 0.009}, "formation_energy_ev_per_atom": {"mean": -3.112, "standard_error": 0.003}, "r2scan_gap_ev": {"mean": 4.202, "standard_error": 0.092}, "hse06_gap_ev": {"mean": 5.271, "standard_error": 0.093}, "each_glass_density_g_per_cm3": [3.273, 3.343, 3.339, 3.324, 3.295, 3.375, 3.361, 3.328, 3.286, 3.294, 3.303, 3.324, 3.324, 3.352, 3.277, 3.346], "neighbours": {"Si": {"O": {"number": 4.001, "distance_angstrom": 1.636}}, "Sr": {"O": {"number": 6.872, "distance_angstrom": 2.671}}}, "small_cells": {"asked": 6, "relaxed": 6, "with_hse06": 6, "whose_relaxation_ended_early": 0, "with_crystalline_order": 0}, "run_times": ["a learned potential's quench at 7 K/ps in LAMMPS, 4 melts to a run, 4 runs (400 atoms): 2,784 to 5,214 s each on 4 vCPUs (AMD EPYC).", "a learned potential's quench of 6 small cells in LAMMPS (80 atoms): 303 s on 4 vCPUs (AMD EPYC).", "r²SCAN relaxation, 6 runs (80 atoms): 40 to 64 s each on 16 vCPUs (Intel Xeon).", "r²SCAN single point, 6 runs (80 atoms): 7 to 14 s each on 16 vCPUs (Intel Xeon).", "HSE06 single point, 6 runs (80 atoms): 21 to 28 s each on 16 vCPUs (Intel Xeon)."]}